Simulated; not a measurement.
{"formula": "Ca5Mg4Ga", "space_group": "P4/mmm", "property": "Bader charges", "method": {"name": "r²SCAN, with Bader's analysis of the density", "program": "our DFT code", "known_error": "In our tests on over 100 crystals, our DFT code's and VASP's mean charges of an element differed by 0.01 e in the median, and by about 0.3 e at most, in perchlorates, where our DFT code's match a calculation with all the electrons."}, "notes": ["Sites are numbered by element in the order of the structure's list, and are given only where an element's atoms differ by 0.05 e or more.", "A Bader charge is not an oxidation state: in a salt it's usually smaller, and in an alloy it also counts how the atoms share the space.", "Our own script averages the atoms' charges, and gives any maximum of the density on a bond between two like atoms of a non-metal or metalloid to those atoms.", "Electrons between the atoms, as in an electride, count as an atom's unless the density has a maximum there."], "values": {"mean_charges_e": {"Ca": 1.22, "Mg": -1.1, "Ga": -1.71}, "charges_of_unlike_sites_e": {"Ca1": 1.19, "Ca2": 1.19, "Ca3": 1.26, "Mg1": -1.19, "Mg2": -1.0}, "mean_basin_volumes_Å3": {"Ca": 17.6, "Mg": 42.1, "Ga": 40.9}}, "structure": {"cell": {"a": 3.86, "c": 19.939}, "sites": [["Ca", "1a", 0, 0, 0], ["Ca", "2g", 0, 0, 0.207], ["Ca", "2g", 0, 0, 0.4142], ["Mg", "2h", 0.5, 0.5, 0.1036], ["Mg", "2h", 0.5, 0.5, 0.3098], ["Ga", "1d", 0.5, 0.5, 0.5]], "relaxed_in": "r²SCAN", "starting_structure": "a calculated one from the Alexandria database"}, "ground_state": {"method": "r²SCAN", "program": "our DFT code", "energy_above_hull_meV_per_atom": 48, "magnetic_order": "none"}, "run_times": {"this_property": ["Our DFT code, r²SCAN single point with Bader charges (10 atoms, 324 k-points): 16 s on 4 vCPUs (AMD EPYC)."]}}